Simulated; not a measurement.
{"material": "amorphous Si₀.₉Ge₀.₁O₂ on InGaAs₂", "family": "amorphous insulators on silicon, germanium and other cubic channels", "design": {"channel": "InGaAs2", "host": "Si", "guest": "Ge", "share": 0.1, "nitrogen": 0}, "what": "one periodic stack of amorphous Si₀.₉Ge₀.₁O₂ and InGaAs₂(001), with two interfaces", "formula": "Ga24In24As40Ge5O118Si48", "method": "A stack is periodic, with two abrupt interfaces on InGaAs₂(001), and has no native oxide, interlayer, hydrogen or fixed charge. Both of the channel's faces end in Ga and In. The insulator has just enough extra anions to take the electrons of the faces' cut bonds. The channel is an unstrained, ordered cell of eight atoms, and not a random alloy. The insulator was melted and quenched between the faces by the learned potential PET-MAD, with every mass set to 25 u, under restraints that keep the channel whole, its back bonds free of anions, the anions apart and the film unpolarised. Then r²SCAN relaxed it for up to about eight steps at one k-point, with the channel's inner planes held, and lined up the two sides by the potentials at their atoms. The insulator's edges are medians over 6 cells of the glass alone, which PET-MAD quenched and r²SCAN relaxed. They are from PBE0 with 1/ε∞ of exact exchange, in one snapshot of PET-MAD's zero-point and 300 K vibrations. The channel's edges are HSE06's at r²SCAN's lattice, with the valence edge raised as spin–orbit coupling raises r²SCAN's. The code is our DFT code, but for the channel's lattice and spin–orbit shift and the glass's ε∞, which are VASP's.", "check_against_measurements": {"summary": "This method failed its check, against internal photoemission from one group on 12 channels and photoemission from seven groups on silicon. Between channels, a change in the insulator's conduction edge over the channel's valence edge was 0.68 eV off (root mean square), where 0.5 was allowed and predicting no change gives 0.70. A change of insulator was 0.69 eV off for electrons, against 0.64, and 0.87 for holes, against 0.92. Without silica, both were about twice as far off as predicting no change. Against internal photoemission, the conduction edges of insulators other than silica lay 0.5 eV too low on silicon, on average, and 0.5 eV too high on germanium. Barriers for holes were 0.7 eV too high on average, and Al₂O₃'s and HfO₂'s on silicon 0.9 to 2.3 eV too high. Nine of the alloy channels weren't compared, SiGe among them. The channel's gap, which the barrier for electrons subtracts, is unchecked, as are the density, the permittivity and the bonds.", "properties": {}}, "caveats": ["The potential feels no long-range field, and it sets where the ions near the interface end up, and so the interface's dipole. Melting eight pairs again in r²SCAN moved their mean barriers by up to 0.7 eV, and the standard errors leave that out.", "A stack has a gap if r²SCAN gives it over 0.3 eV at its one k-point. The others are averaged in, and the mean is unsound if they are the majority.", "By our own rule, a cell is partly crystallised if its cations' strongest Bragg peak is over half a perfect crystal's. Glassy ones have 0.15 to 0.4 of it, and some lie between.", "The hybrid's gaps of these glasses can miss those of real films by about 2 eV either way. Silica's is 9.9 eV against a measured 8.9 (Afanas'ev and Stesmans, 2000)."], "this_stack": {"electron_barrier_ev": 4.09, "hole_barrier_ev": 4.633, "r2scan_gap_at_one_k_point_ev": 0.135}, "mean_of_all_stacks": {"electron_barrier_ev": 4.297, "hole_barrier_ev": 4.426, "percent_with_a_gap": 50.0}, "partly_crystallised": false, "strongest_bragg_peak_of_the_cations": 0.186, "mean_atom_of_the_channel_faces": {"bonds_to_insulator_anions": 2.438, "bonds_to_insulator_cations": 0.188, "bonds_along_the_face": 0.0, "share_with_under_four_bonds": 0.0}, "largest_force_left_ev_angstrom": 0.209, "quench_ps": 13.8, "structure_from_learned_potential": {"lattice_angstrom": [[11.782, 0.0, 0.0], [0.0, 11.782, 0.0], [0.0, 0.0, 33.649]], "sites_fractional": [["Ga", 0.9773, 0.0097, 0.4331], ["In", 0.2472, 0.2652, 0.4455], ["Ga", 0.0423, 0.4684, 0.4375], ["In", 0.2324, 0.7539, 0.4309], ["Ga", 0.5328, 0.0294, 0.4473], ["In", 0.7258, 0.2545, 0.4334], ["Ga", 0.4627, 0.4909, 0.4268], ["In", 0.7514, 0.8279, 0.4429], ["As", 0.1275, 0.3536, 0.3875], ["As", 0.3905, 0.1352, 0.4034], ["As", 0.118, 0.8969, 0.3921], ["As", 0.3776, 0.6385, 0.3882], ["As", 0.6023, 0.3811, 0.3885], ["As", 0.8801, 0.1463, 0.391], ["As", 0.5952, 0.8804, 0.3944], ["As", 0.9104, 0.6117, 0.3903], ["Ga", 0.9984, 0.248, 0.3464], ["In", 0.2655, 0.0121, 0.3524], ["Ga", 0.0022, 0.7659, 0.3514], ["In", 0.25, 0.5003, 0.3482], ["Ga", 0.4972, 0.2431, 0.3499], ["In", 0.746, 0.0021, 0.354], ["Ga", 0.5032, 0.7508, 0.3482], ["In", 0.7531, 0.5039, 0.3495], ["As", 0.1151, 0.125, 0.3064], ["As", 0.385, 0.375, 0.3064], ["As", 0.1151, 0.625, 0.3064], ["As", 0.385, 0.875, 0.3064], ["As", 0.6151, 0.125, 0.3064], ["As", 0.885, 0.375, 0.3064], ["As", 0.6151, 0.625, 0.3064], ["As", 0.885, 0.875, 0.3064], ["Ga", 0.0, 0.0, 0.2626], ["In", 0.25, 0.25, 0.2626], ["Ga", 0.0, 0.5, 0.2626], ["In", 0.25, 0.75, 0.2626], ["Ga", 0.5, 0.0, 0.2626], ["In", 0.75, 0.25, 0.2626], ["Ga", 0.5, 0.5, 0.2626], ["In", 0.75, 0.75, 0.2626], ["As", 0.1151, 0.375, 0.2188], ["As", 0.385, 0.125, 0.2188], ["As", 0.1151, 0.875, 0.2188], ["As", 0.385, 0.625, 0.2188], ["As", 0.6151, 0.375, 0.2188], ["As", 0.885, 0.125, 0.2188], ["As", 0.6151, 0.875, 0.2188], ["As", 0.885, 0.625, 0.2188], ["Ga", 0.0, 0.25, 0.1751], ["In", 0.25, 0.0, 0.1751], ["Ga", 0.0, 0.75, 0.1751], ["In", 0.25, 0.5, 0.1751], ["Ga", 0.5, 0.25, 0.1751], ["In", 0.75, 0.0, 0.1751], ["Ga", 0.5, 0.75, 0.1751], ["In", 0.75, 0.5, 0.1751], ["As", 0.1151, 0.125, 0.1313], ["As", 0.385, 0.375, 0.1313], ["As", 0.1151, 0.625, 0.1313], ["As", 0.385, 0.875, 0.1313], ["As", 0.6151, 0.125, 0.1313], ["As", 0.885, 0.375, 0.1313], ["As", 0.6151, 0.625, 0.1313], ["As", 0.885, 0.875, 0.1313], ["Ga", 0.0, 0.9944, 0.0879], ["In", 0.2601, 0.2431, 0.0894], ["Ga", 0.0044, 0.4942, 0.0869], ["In", 0.2391, 0.7607, 0.0891], ["Ga", 0.5042, 0.0003, 0.0853], ["In", 0.7498, 0.2523, 0.0874], ["Ga", 0.4997, 0.5011, 0.087], ["In", 0.7427, 0.7583, 0.0875], ["As", 0.137, 0.3742, 0.0468], ["As", 0.392, 0.1349, 0.0409], ["As", 0.0971, 0.8609, 0.0409], ["As", 0.3809, 0.638, 0.0509], ["As", 0.6178, 0.3773, 0.0423], ["As", 0.8903, 0.1256, 0.0494], ["As", 0.6069, 0.8698, 0.0409], ["As", 0.8728, 0.619, 0.0477], ["Ga", 0.0186, 0.2378, 0.0087], ["In", 0.2451, 0.9947, 0.0107], ["Ga", 0.9864, 0.6966, 0.9948], ["In", 0.2501, 0.5252, 0.0021], ["Ga", 0.4864, 0.289, 0.9946], ["In", 0.7502, 0.0048, 0.0067], ["Ga", 0.4671, 0.744, 0.993], ["In", 0.7364, 0.5149, 0.9963], ["O", 0.1066, 0.1421, 0.9762], ["Si", 0.1029, 0.1285, 0.5111], ["O", 0.8566, 0.5201, 0.9514], ["Si", 0.8686, 0.69, 0.6118], ["O", 0.4452, 0.8551, 0.6083], ["O", 0.6284, 0.4439, 0.7742], ["Si", 0.1682, 0.4999, 0.8544], ["O", 0.0872, 0.0535, 0.9005], ["O", 0.5595, 0.5946, 0.6672], ["O", 0.0628, 0.757, 0.8155], ["Si", 0.233, 0.5097, 0.477], ["Si", 0.675, 0.9835, 0.5203], ["O", 0.5122, 0.0972, 0.8333], ["O", 0.6003, 0.9089, 0.877], ["O", 0.6073, 0.5302, 0.8453], ["O", 0.899, 0.7343, 0.7192], ["O", 0.1225, 0.4518, 0.7007], ["Si", 0.3181, 0.5901, 0.7834], ["O", 0.8949, 0.446, 0.4555], ["O", 0.6919, 0.7057, 0.7121], ["Ge", 0.1569, 0.3466, 0.9008], ["Si", 0.6254, 0.3464, 0.7408], ["O", 0.0238, 0.8126, 0.5274], ["Ge", 0.4815, 0.2102, 0.8023], ["Si", 0.1246, 0.8903, 0.6417], ["O", 0.8019, 0.1048, 0.7582], ["O", 0.9993, 0.4138, 0.5839], ["Si", 0.4814, 0.9574, 0.728], ["O", 0.8094, 0.0459, 0.6259], ["O", 0.5189, 0.8204, 0.9436], ["Si", 0.2118, 0.1206, 0.6687], ["O", 0.6739, 0.328, 0.4979], ["O", 0.5735, 0.5971, 0.983], ["O", 0.5701, 0.4836, 0.5453], ["Si", 0.873, 0.8758, 0.9423], ["Si", 0.3719, 0.7898, 0.8655], ["O", 0.9867, 0.6189, 0.6226], ["O", 0.6803, 0.1322, 0.6917], ["O", 0.4837, 0.3452, 0.825], ["O", 0.4594, 0.6874, 0.8707], ["Si", 0.0268, 0.7783, 0.72], ["O", 0.319, 0.1175, 0.6377], ["Ge", 0.7289, 0.9742, 0.7704], ["O", 0.4868, 0.8662, 0.6911], ["O", 0.104, 0.3751, 0.8524], ["Si", 0.6296, 0.8227, 0.9134], ["O", 0.1492, 0.245, 0.6681], ["O", 0.728, 0.1157, 0.5192], ["O", 0.7617, 0.9239, 0.7156], ["O", 0.0663, 0.8755, 0.5991], ["O", 0.3341, 0.4332, 0.4544], ["O", 0.9419, 0.6399, 0.4909], ["O", 0.2869, 0.5872, 0.5115], ["O", 0.7188, 0.0175, 0.8224], ["O", 0.0476, 0.3788, 0.9334], ["Si", 0.0735, 0.8858, 0.7986], ["O", 0.6462, 0.1183, 0.8931], ["O", 0.6238, 0.2541, 0.5698], ["O", 0.0606, 0.8243, 0.6765], ["O", 0.5223, 0.2516, 0.9443], ["O", 0.7735, 0.6293, 0.6397], ["O", 0.3681, 0.6306, 0.9615], ["O", 0.5476, 0.9926, 0.5009], ["Si", 0.4001, 0.9292, 0.942], ["O", 0.3056, 0.7252, 0.7777], ["O", 0.5563, 0.0111, 0.6381], ["O", 0.5332, 0.2135, 0.6393], ["O", 0.0663, 0.5598, 0.9794], ["Si", 0.5858, 0.1312, 0.9368], ["O", 0.3237, 0.7905, 0.4797], ["O", 0.0366, 0.8807, 0.7524], ["O", 0.9072, 0.9777, 0.5608], ["O", 0.8382, 0.2939, 0.5497], ["O", 0.7442, 0.5435, 0.5027], ["O", 0.2387, 0.6227, 0.6716], ["Si", 0.0324, 0.9233, 0.5559], ["O", 0.2484, 0.8348, 0.6345], ["Si", 0.5635, 0.6054, 0.8821], ["Si", 0.2942, 0.5543, 0.6352], ["O", 0.0876, 0.8325, 0.8878], ["O", 0.5586, 0.5096, 0.467], ["Si", 0.632, 0.2909, 0.6159], ["Si", 0.9642, 0.2865, 0.5702], ["O", 0.0489, 0.2291, 0.5389], ["O", 0.2691, 0.0221, 0.948], ["O", 0.3864, 0.4614, 0.6505], ["O", 0.249, 0.0934, 0.7144], ["O", 0.0737, 0.6045, 0.5524], ["O", 0.5796, 0.9679, 0.76], ["Si", 0.7813, 0.7966, 0.7314], ["Si", 0.5205, 0.4644, 0.6633], ["O", 0.1597, 0.5925, 0.4462], ["O", 0.2298, 0.5319, 0.8138], ["O", 0.8649, 0.6756, 0.5632], ["O", 0.3446, 0.177, 0.7842], ["Si", 0.4686, 0.5351, 0.9581], ["O", 0.103, 0.6676, 0.7305], ["O", 0.3126, 0.306, 0.7153], ["O", 0.89, 0.1745, 0.6856], ["Si", 0.8097, 0.945, 0.5931], ["O", 0.3517, 0.8768, 0.9011], ["Si", 0.719, 0.243, 0.5348], ["Si", 0.0203, 0.9507, 0.8787], ["Si", 0.3443, 0.7149, 0.5182], ["O", 0.0807, 0.5997, 0.8683], ["O", 0.7714, 0.8265, 0.7791], ["O", 0.2482, 0.4659, 0.8937], ["Si", 0.8433, 0.5643, 0.4713], ["O", 0.4758, 0.6941, 0.5295], ["Si", 0.7873, 0.1766, 0.7184], ["Si", 0.1838, 0.5728, 0.7116], ["O", 0.8464, 0.827, 0.6158], ["O", 0.1883, 0.5038, 0.61], ["O", 0.3653, 0.8725, 0.9857], ["O", 0.2861, 0.7827, 0.5563], ["O", 0.6577, 0.6936, 0.8988], ["O", 0.1205, 0.0165, 0.5398], ["Ge", 0.5653, 0.6283, 0.5663], ["O", 0.94, 0.7575, 0.9491], ["O", 0.9309, 0.362, 0.9954], ["O", 0.4698, 0.0805, 0.7049], ["Si", 0.3306, 0.7813, 0.6015], ["O", 0.3637, 0.6487, 0.6098], ["Si", 0.5402, 0.4655, 0.8103], ["Si", 0.1679, 0.1085, 0.9342], ["O", 0.898, 0.9564, 0.9794], ["Si", 0.1739, 0.3267, 0.7067], ["Si", 0.2716, 0.2002, 0.745], ["O", 0.3676, 0.9248, 0.7507], ["Si", 0.668, 0.6785, 0.6661], ["O", 0.6674, 0.0945, 0.4365], ["O", 0.0099, 0.9682, 0.8306], ["O", 0.4069, 0.4248, 0.9795], ["O", 0.7497, 0.8891, 0.4983], ["O", 0.254, 0.7244, 0.8575], ["O", 0.7344, 0.8598, 0.9413], ["Si", 0.0616, 0.5331, 0.5935], ["O", 0.2239, 0.169, 0.4943], ["O", 0.5533, 0.391, 0.7022], ["Si", 0.3223, 0.8581, 0.7886], ["O", 0.4063, 0.8623, 0.8263], ["O", 0.6893, 0.9485, 0.5683], ["O", 0.1428, 0.2594, 0.7487], ["O", 0.7565, 0.2647, 0.6319], ["O", 0.8038, 0.6453, 0.4329], ["Si", 0.9759, 0.6859, 0.5341], ["Si", 0.6224, 0.0342, 0.8552], ["O", 0.8988, 0.9344, 0.8994], ["Si", 0.1174, 0.7288, 0.8586], ["O", 0.5196, 0.5126, 0.9144], ["O", 0.1275, 0.0229, 0.6532], ["O", 0.7525, 0.3085, 0.728], ["O", 0.5932, 0.4176, 0.6255], ["O", 0.2057, 0.9214, 0.8004], ["Si", 0.8565, 0.1696, 0.6388], ["Ge", 0.4208, 0.1017, 0.6001], ["O", 0.9077, 0.8753, 0.4278], ["O", 0.6751, 0.1209, 0.9722], ["O", 0.6337, 0.7919, 0.6412], ["O", 0.2866, 0.5384, 0.7406], ["O", 0.444, 0.5529, 0.795], ["Si", 0.5293, 0.8759, 0.6457], ["O", 0.5651, 0.2338, 0.7598], ["O", 0.0164, 0.0931, 0.4759], ["Si", 0.9732, 0.4571, 0.9634], ["O", 0.4863, 0.0343, 0.9398], ["Si", 0.6298, 0.4652, 0.5033], ["Si", 0.562, 0.1125, 0.672], ["O", 0.1361, 0.4123, 0.4819], ["O", 0.2229, 0.2224, 0.914], ["O", 0.9583, 0.2077, 0.6098]]}, "structure_after_r2scan": {"lattice_angstrom": [[11.782, 0.0, 0.0], [0.0, 11.782, 0.0], [0.0, 0.0, 33.649]], "sites_fractional": [["Ga", 0.9908, 0.0065, 0.4343], ["In", 0.2601, 0.2595, 0.4468], ["Ga", 0.0671, 0.4608, 0.4395], ["In", 0.2488, 0.746, 0.435], ["Ga", 0.5434, 0.0198, 0.4436], ["In", 0.74, 0.2548, 0.4326], ["Ga", 0.482, 0.4882, 0.4276], ["In", 0.7539, 0.8077, 0.4425], ["As", 0.1427, 0.3501, 0.3875], ["As", 0.3984, 0.133, 0.4028], ["As", 0.1364, 0.8976, 0.3982], ["As", 0.386, 0.6318, 0.3893], ["As", 0.6141, 0.3798, 0.3875], ["As", 0.8995, 0.1506, 0.3931], ["As", 0.5975, 0.8666, 0.3949], ["As", 0.9225, 0.6167, 0.3886], ["Ga", 0.0063, 0.2561, 0.3461], ["In", 0.2671, 0.0166, 0.3522], ["Ga", 0.963, 0.8136, 0.3713], ["In", 0.2511, 0.5046, 0.3479], ["Ga", 0.4994, 0.2462, 0.3501], ["In", 0.7359, 0.021, 0.3634], ["Ga", 0.5005, 0.7484, 0.3471], ["In", 0.7592, 0.5111, 0.3493], ["As", 0.1151, 0.125, 0.3064], ["As", 0.385, 0.375, 0.3064], ["As", 0.1151, 0.625, 0.3064], ["As", 0.385, 0.875, 0.3064], ["As", 0.6151, 0.125, 0.3064], ["As", 0.885, 0.375, 0.3064], ["As", 0.6151, 0.625, 0.3064], ["As", 0.885, 0.875, 0.3064], ["Ga", 0.0, 0.0, 0.2626], ["In", 0.25, 0.25, 0.2626], ["Ga", 0.0, 0.5, 0.2626], ["In", 0.25, 0.75, 0.2626], ["Ga", 0.5, 0.0, 0.2626], ["In", 0.75, 0.25, 0.2626], ["Ga", 0.5, 0.5, 0.2626], ["In", 0.75, 0.75, 0.2626], ["As", 0.1151, 0.375, 0.2188], ["As", 0.385, 0.125, 0.2188], ["As", 0.1151, 0.875, 0.2188], ["As", 0.385, 0.625, 0.2188], ["As", 0.6151, 0.375, 0.2188], ["As", 0.885, 0.125, 0.2188], ["As", 0.6151, 0.875, 0.2188], ["As", 0.885, 0.625, 0.2188], ["Ga", 0.0, 0.25, 0.1751], ["In", 0.25, 0.0, 0.1751], ["Ga", 0.0, 0.75, 0.1751], ["In", 0.25, 0.5, 0.1751], ["Ga", 0.5, 0.25, 0.1751], ["In", 0.75, 0.0, 0.1751], ["Ga", 0.5, 0.75, 0.1751], ["In", 0.75, 0.5, 0.1751], ["As", 0.1151, 0.125, 0.1313], ["As", 0.385, 0.375, 0.1313], ["As", 0.1151, 0.625, 0.1313], ["As", 0.385, 0.875, 0.1313], ["As", 0.6151, 0.125, 0.1313], ["As", 0.885, 0.375, 0.1313], ["As", 0.6151, 0.625, 0.1313], ["As", 0.885, 0.875, 0.1313], ["Ga", 0.0027, 0.9947, 0.0888], ["In", 0.257, 0.2463, 0.0884], ["Ga", 0.0026, 0.4962, 0.0862], ["In", 0.2342, 0.7664, 0.0884], ["Ga", 0.5013, 0.0021, 0.085], ["In", 0.7467, 0.254, 0.088], ["Ga", 0.4941, 0.5045, 0.0873], ["In", 0.74, 0.7622, 0.0868], ["As", 0.1304, 0.3751, 0.0449], ["As", 0.3897, 0.136, 0.04], ["As", 0.0894, 0.8646, 0.0413], ["As", 0.3716, 0.6349, 0.0496], ["As", 0.606, 0.3723, 0.0437], ["As", 0.8857, 0.1221, 0.0511], ["As", 0.6011, 0.8702, 0.04], ["As", 0.8717, 0.6218, 0.0463], ["Ga", 0.0106, 0.2327, 0.0099], ["In", 0.2394, 0.9953, 0.0115], ["Ga", 0.9446, 0.6552, 0.9804], ["In", 0.2426, 0.5216, 0.9975], ["Ga", 0.4785, 0.2868, 0.9932], ["In", 0.7482, 0.0045, 0.0064], ["Ga", 0.4549, 0.7423, 0.9914], ["In", 0.7221, 0.5119, 0.0009], ["O", 0.1021, 0.1392, 0.9778], ["Si", 0.106, 0.1151, 0.5125], ["O", 0.8515, 0.5256, 0.9555], ["Si", 0.8794, 0.6792, 0.6117], ["O", 0.4662, 0.8364, 0.6081], ["O", 0.6246, 0.4324, 0.7727], ["Si", 0.1711, 0.5063, 0.8613], ["O", 0.0767, 0.058, 0.9016], ["O", 0.5799, 0.5636, 0.6684], ["O", 0.0516, 0.7619, 0.8166], ["Si", 0.2563, 0.4986, 0.4796], ["Si", 0.6948, 0.9777, 0.5166], ["O", 0.4984, 0.0985, 0.8354], ["O", 0.5869, 0.9063, 0.8758], ["O", 0.5897, 0.5331, 0.8412], ["O", 0.8941, 0.7755, 0.7043], ["O", 0.0885, 0.4483, 0.705], ["Si", 0.3091, 0.5855, 0.7863], ["O", 0.9189, 0.4409, 0.4553], ["O", 0.7075, 0.6837, 0.7125], ["Ge", 0.1395, 0.3411, 0.9011], ["Si", 0.6254, 0.329, 0.7415], ["O", 0.0446, 0.8027, 0.5289], ["Ge", 0.4716, 0.2068, 0.8021], ["Si", 0.1399, 0.8945, 0.6421], ["O", 0.7987, 0.0847, 0.7548], ["O", 0.0081, 0.4064, 0.5843], ["Si", 0.4744, 0.9406, 0.7248], ["O", 0.8199, 0.034, 0.6251], ["O", 0.5092, 0.8182, 0.9425], ["Si", 0.1998, 0.1319, 0.6685], ["O", 0.6882, 0.3222, 0.4952], ["O", 0.5677, 0.5927, 0.9815], ["O", 0.5892, 0.4712, 0.5443], ["Si", 0.8619, 0.875, 0.9394], ["Si", 0.3659, 0.7997, 0.8633], ["O", 0.9994, 0.613, 0.6235], ["O", 0.6738, 0.139, 0.691], ["O", 0.4707, 0.3454, 0.822], ["O", 0.4467, 0.6909, 0.8682], ["Si", 0.0224, 0.79, 0.718], ["O", 0.307, 0.1538, 0.6381], ["Ge", 0.7095, 0.9679, 0.7689], ["O", 0.4884, 0.8436, 0.6901], ["O", 0.1095, 0.383, 0.8517], ["Si", 0.6185, 0.8202, 0.9119], ["O", 0.1246, 0.2478, 0.671], ["O", 0.7445, 0.111, 0.5143], ["O", 0.7155, 0.9168, 0.711], ["O", 0.0749, 0.8625, 0.6017], ["O", 0.3574, 0.4257, 0.4561], ["O", 0.9642, 0.6339, 0.4912], ["O", 0.3073, 0.5733, 0.5152], ["O", 0.7021, 0.0137, 0.8204], ["O", 0.0127, 0.3574, 0.927], ["Si", 0.0651, 0.8894, 0.7985], ["O", 0.6409, 0.113, 0.8928], ["O", 0.6309, 0.2401, 0.5654], ["O", 0.096, 0.8294, 0.6803], ["O", 0.5209, 0.2514, 0.9434], ["O", 0.7884, 0.6098, 0.6388], ["O", 0.3618, 0.629, 0.9599], ["O", 0.569, 0.9849, 0.4965], ["Si", 0.3938, 0.9318, 0.9418], ["O", 0.2957, 0.7192, 0.7776], ["O", 0.5932, 0.9815, 0.6397], ["O", 0.5343, 0.1816, 0.6328], ["O", 0.0571, 0.538, 0.9733], ["Si", 0.5835, 0.1298, 0.9368], ["O", 0.3456, 0.7766, 0.483], ["O", 0.0235, 0.8845, 0.753], ["O", 0.9211, 0.9653, 0.561], ["O", 0.8479, 0.2882, 0.5486], ["O", 0.7687, 0.5318, 0.5042], ["O", 0.2314, 0.6059, 0.6804], ["Si", 0.047, 0.9126, 0.558], ["O", 0.2687, 0.856, 0.6333], ["Si", 0.5496, 0.6066, 0.8789], ["Si", 0.2932, 0.5478, 0.643], ["O", 0.0763, 0.8392, 0.8887], ["O", 0.583, 0.5154, 0.4664], ["Si", 0.6311, 0.2691, 0.6123], ["Si", 0.9724, 0.2796, 0.5702], ["O", 0.0599, 0.2209, 0.5399], ["O", 0.264, 0.0228, 0.9479], ["O", 0.3878, 0.4546, 0.6555], ["O", 0.2442, 0.0986, 0.7129], ["O", 0.0916, 0.5933, 0.5541], ["O", 0.5592, 0.959, 0.7617], ["Si", 0.7726, 0.8011, 0.7255], ["Si", 0.5227, 0.4416, 0.664], ["O", 0.1795, 0.5827, 0.4502], ["O", 0.2605, 0.5375, 0.8278], ["O", 0.8824, 0.6651, 0.5629], ["O", 0.3356, 0.1753, 0.7831], ["Si", 0.4629, 0.5334, 0.9562], ["O", 0.0711, 0.6666, 0.731], ["O", 0.2867, 0.3148, 0.7177], ["O", 0.8879, 0.1657, 0.6848], ["Si", 0.8197, 0.9344, 0.5918], ["O", 0.3512, 0.8882, 0.8989], ["Si", 0.7312, 0.2359, 0.5321], ["Si", 0.0106, 0.9571, 0.8786], ["Si", 0.3623, 0.702, 0.522], ["O", 0.0801, 0.6066, 0.8704], ["O", 0.7754, 0.8295, 0.7734], ["O", 0.2256, 0.4657, 0.9049], ["Si", 0.8655, 0.5568, 0.4722], ["O", 0.4933, 0.6811, 0.5342], ["Si", 0.7856, 0.1672, 0.7176], ["Si", 0.1537, 0.5661, 0.7173], ["O", 0.8501, 0.8151, 0.6147], ["O", 0.1943, 0.4934, 0.6152], ["O", 0.3577, 0.873, 0.985], ["O", 0.3005, 0.7675, 0.5593], ["O", 0.646, 0.6921, 0.896], ["O", 0.134, 0.0091, 0.5432], ["Ge", 0.5817, 0.6098, 0.5694], ["O", 0.9272, 0.7543, 0.9417], ["O", 0.9142, 0.3485, 0.9936], ["O", 0.4683, 0.0586, 0.6983], ["Si", 0.3442, 0.7768, 0.6046], ["O", 0.3598, 0.6472, 0.6199], ["Si", 0.5299, 0.4628, 0.8058], ["Si", 0.1611, 0.1079, 0.9351], ["O", 0.8906, 0.949, 0.9777], ["Si", 0.1459, 0.3258, 0.7107], ["Si", 0.257, 0.2018, 0.7457], ["O", 0.355, 0.9112, 0.7451], ["Si", 0.6831, 0.6521, 0.6669], ["O", 0.6676, 0.0976, 0.4261], ["O", 0.0067, 0.9757, 0.8304], ["O", 0.4022, 0.4234, 0.9781], ["O", 0.7752, 0.8881, 0.4941], ["O", 0.2441, 0.7423, 0.857], ["O", 0.7238, 0.8581, 0.9392], ["Si", 0.0726, 0.5238, 0.5955], ["O", 0.2221, 0.1501, 0.491], ["O", 0.5539, 0.3623, 0.7014], ["Si", 0.3136, 0.8541, 0.7856], ["O", 0.3996, 0.8657, 0.8227], ["O", 0.7045, 0.9423, 0.5644], ["O", 0.1236, 0.2486, 0.7512], ["O", 0.7558, 0.25, 0.629], ["O", 0.8183, 0.6368, 0.435], ["Si", 0.9959, 0.676, 0.5353], ["Si", 0.61, 0.0319, 0.8548], ["O", 0.8865, 0.9405, 0.8975], ["Si", 0.109, 0.7368, 0.8594], ["O", 0.508, 0.5138, 0.9116], ["O", 0.1288, 0.0293, 0.6493], ["O", 0.7561, 0.2969, 0.7314], ["O", 0.579, 0.3899, 0.6234], ["O", 0.1985, 0.9203, 0.7973], ["Si", 0.8595, 0.16, 0.6377], ["Ge", 0.3941, 0.1265, 0.5981], ["O", 0.8913, 0.8886, 0.4157], ["O", 0.6755, 0.1218, 0.9715], ["O", 0.6434, 0.7624, 0.6426], ["O", 0.2356, 0.525, 0.7524], ["O", 0.4391, 0.5451, 0.784], ["Si", 0.5465, 0.8546, 0.6467], ["O", 0.5641, 0.2185, 0.7616], ["O", 0.0079, 0.0706, 0.4824], ["Si", 0.9597, 0.4381, 0.9611], ["O", 0.4834, 0.0345, 0.9421], ["Si", 0.6501, 0.4612, 0.5022], ["Si", 0.5702, 0.0873, 0.6685], ["O", 0.1613, 0.3985, 0.4836], ["O", 0.2142, 0.223, 0.9152], ["O", 0.9619, 0.2013, 0.6095]]}, "definitions": "The barrier for holes is the channel's valence edge less the insulator's, and that for electrons is the insulator's conduction edge less the channel's. By our own rule, the glass's valence edge passes over one filled level for every 20 anions, which in oxides usually puts it 0.2 to 0.7 eV under the highest, and with nitrogen can put it further. Its conduction edge passes over up to as many empty levels that are spread over fewer than ten atoms.", "run_times": ["r²SCAN and HSE06 on the channel's crystal in our DFT code (8 atoms): 279 s on 16 vCPUs (AMD EPYC).", "melt, quench and vibrations of the glass with PET-MAD, 6 runs (117 atoms): 914 to 1,904 s each on 4 vCPUs (AMD EPYC, Intel Xeon).", "r²SCAN relaxation of the glass in our DFT code, 6 runs (117 atoms): 102 to 720 s each on 16 vCPUs (AMD EPYC, Intel Xeon).", "levels of the glass in our DFT code, once with HSE06 and twice with dielectric-dependent PBE0, 6 runs (117 atoms): 226 to 558 s each on 16 vCPUs (AMD EPYC, Intel Xeon).", "melt and quench of the insulator on the channel with PET-MAD, 10 runs (259 atoms): 670 to 1,836 s each on 16 vCPUs (AMD EPYC, Intel Xeon).", "r²SCAN relaxation of the stack in our DFT code, 10 runs (259 atoms): 249 to 526 s each on 16 vCPUs (AMD EPYC, Intel Xeon)."]}